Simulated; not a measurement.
{"material": "Sc(0001) on CaO(110) (rock salt structure)", "family": "metal films on oxides and halides", "design": {"metal": "Sc(0001)", "substrate": "CaO(110)"}, "interface": "Sc(0001) on CaO(110) (rock salt structure)", "metal_structure": "hcp", "model": "A clean film on a clean face, at 0 K. It is strained to a common cell with at least six of its atoms to a layer, and never to a smaller one or a multiple of that, even where the two lattices match, so it usually meets the face at many different sites. The work of adhesion is the work to part them, or twice the metal's surface energy if that is less. The contact angle follows from it by the Young–Dupré equation.", "method": "r²SCAN+rVV10 with PAW at 450 eV, in the DFT code. The learned potential PET-MAD searched for the face's reconstruction and the film's placing, and DFT relaxed the lowest that it found, with the ceramic's lower half held and the film's outer layers rigid. There is no dipole correction. Each material's crystal and surface energy, and an insulator's band edges, were calculated once beforehand, and aren't among this design's timed runs.", "check_against_measurements": {"summary": "The work of adhesion was compared with published wetting, mostly read at second hand (Harding 1970, Ogino 1973, Li 1992, Gladkikh 2015, and others). Nearly all is of liquid drops, whose works were divided by 0.78, the median ratio of the liquids' measured tensions to the calculated surface energies. On 46 pairs, changes were 0.73 J/m² off, against 0.84 for predicting none, but changes of substrate alone were no better than predicting none, and Fe, Co and Ni on silica came out about 1 J/m² too low. So the least change is supported only for a change of metal. A single contact angle, fitted to all pairs, does better, at 0.60. Pairs that reacted in the laboratory were left out, though some are allowed here, such as Ti on MgO. The angle was not scored, and the height and the barrier are unchecked. Three pairs that were found later, on Y₂O₃ and BaTiO₃, were missed by 0.4 to 0.6 J/m², and leave those figures nearly as they are. Only 16 of the listed crystals were compared, so the rest are unchecked, as are films of Sb, Bi and compounds.", "properties": {"work of adhesion": {"bar": "missed, with an error in a change of 0.73 J/m² where at most 0.45 was allowed, and 73% of signs right where 80% were needed", "least_change_taken_as_resolved": "0.8 J/m²"}}, "failed": {"a work of adhesion's change between two substrates": "an error in a change of 0.68 J/m², against a bar of 0.45 and 0.60 for predicting no change"}}, "caution": "Some of these results are doubtful; see the notes after them.", "work_of_adhesion_J_per_m2": 1.88, "work_to_part_J_per_m2": 1.88, "work_to_part_before_sides_relax_J_per_m2": 2.84, "work_to_part_by_PET_MAD_J_per_m2": 1.65, "given_back_as_sides_relax_J_per_m2": {"film": 0.76, "ceramic": 0.2}, "contact_angle_degrees": 75, "metal_surface_energy_J_per_m2": 1.5, "ceramic_surface_energy_mean_of_both_faces_J_per_m2": 1.89, "first_layer_above_highest_ceramic_atom_angstrom": 2.43, "first_layer_to_nearest_ceramic_atom": {"Sc–Ca": {"least_angstrom": 2.99, "mean_angstrom": 3.27, "film_atoms": 10, "film_atoms_near_the_least": 6, "near_means_within_angstrom": 0.35}, "Sc–O": {"least_angstrom": 2.0, "mean_angstrom": 2.98, "film_atoms": 10, "film_atoms_near_the_least": 5, "near_means_within_angstrom": 0.35}}, "in_the_top_angstrom_of_a_cell_of_the_bare_face": "1 Ca and 1 O", "area_angstrom2": 96.9, "film_principal_strains": [0.0184, -0.0022], "angle_as_laid_between_film_shortest_in_plane_bond_and_face_shortest_repeat_degrees": 25.2, "k_mesh": [4, 2, 1], "electron_barrier_with_HSE06_edges_eV": 1.08, "ceramic_HSE06_gap_on_its_mesh_eV": 5.31, "barrier_range_over_the_middle_atoms_eV": 0.62, "barrier_definition": "The bulk's HSE06 conduction edge, lined up on the electrostatic potential at the slab's middle atoms, less the slab's r²SCAN+rVV10 Fermi level. The range is the span of those atoms' line-ups. That span is between single sites of a thin, relaxed slab, and isn't the mean's error. In 173 test designs the innermost atoms alone moved the mean by at most about 0.25 eV.", "bulk_HSE06_and_r2SCAN_edges_seconds_on_16_CPUs": 8, "structure_relaxed_by_PET_MAD": {"cell_angstrom": [[3.38, 4.78, 0.0], [-13.519, 9.559, 0.0], [0.0, 0.0, 28.146]], "elements": ["Ca", "Ca", "Ca", "Ca", "Ca", "Ca", "O", "O", "O", "O", "O", "O", "Ca", "Ca", "Ca", "Ca", "Ca", "Ca", "O", "O", "O", "O", "O", "O", "Ca", "Ca", "Ca", "Ca", "Ca", "Ca", "O", "O", "O", "O", "O", "O", "Ca", "Ca", "Ca", "Ca", "Ca", "Ca", "O", "O", "O", "O", "O", "O", "Ca", "Ca", "Ca", "Ca", "Ca", "Ca", "O", "O", "O", "O", "O", "O", "Sc", "Sc", "Sc", "Sc", "Sc", "Sc", "Sc", "Sc", "Sc", "Sc", "Sc", "Sc", "Sc", "Sc", "Sc", "Sc", "Sc", "Sc", "Sc", "Sc", "Sc", "Sc", "Sc", "Sc", "Sc", "Sc", "Sc", "Sc", "Sc", "Sc", "Sc", "Sc", "Sc", "Sc", "Sc", "Sc", "Sc", "Sc", "Sc", "Sc"], "positions_angstrom": [[-8.452, 11.95, 5.5], [-5.073, 7.17, 5.5], [-8.452, 7.17, 5.5], [-1.693, 7.17, 5.5], [1.687, 2.391, 5.5], [-1.693, 2.391, 5.5], [-8.449, 9.559, 5.531], [-5.069, 4.779, 5.531], [-5.069, 9.559, 5.531], [-1.689, 4.779, 5.531], [-11.828, 9.559, 5.531], [1.691, 4.779, 5.531], [-10.138, 9.558, 7.042], [-3.379, 9.558, 7.042], [-6.759, 9.558, 7.042], [-3.379, 4.778, 7.042], [-10.138, 14.338, 7.042], [0.001, 4.778, 7.042], [-10.14, 11.95, 7.043], [-6.76, 7.17, 7.043], [-6.76, 11.95, 7.043], [-3.38, 7.17, 7.043], [-0.001, 2.39, 7.043], [-0.001, 7.17, 7.043], [-8.45, 11.949, 8.796], [-5.07, 7.17, 8.796], [-8.45, 7.17, 8.796], [-1.69, 7.17, 8.796], [1.69, 2.39, 8.796], [-1.69, 2.39, 8.796], [-8.45, 9.56, 8.796], [-5.07, 4.78, 8.796], [-5.07, 9.56, 8.796], [-1.69, 4.78, 8.796], [-11.829, 9.56, 8.796], [1.69, 4.78, 8.796], [-10.125, 9.56, 10.485], [-6.774, 4.786, 10.498], [-6.755, 9.57, 10.526], [-3.361, 4.78, 10.48], [-13.552, 9.561, 10.482], [0.004, 4.778, 10.388], [-10.173, 11.965, 10.492], [-6.797, 7.177, 10.534], [-6.748, 11.969, 10.541], [-3.366, 7.154, 10.497], [-0.007, 2.339, 10.495], [0.012, 7.208, 10.488], [-8.52, 12.007, 12.031], [-5.068, 7.129, 12.048], [-8.473, 7.204, 12.253], [-1.665, 7.174, 12.095], [1.662, 2.354, 12.113], [-1.684, 2.397, 12.098], [-8.418, 9.677, 12.271], [-5.057, 4.791, 12.157], [-5.072, 9.512, 12.208], [-1.426, 4.793, 12.209], [-11.763, 9.525, 12.222], [1.472, 4.767, 12.164], [-2.898, 3.164, 15.158], [0.043, 4.782, 13.673], [-5.278, 4.873, 14.199], [-2.725, 6.693, 15.163], [-7.211, 7.16, 15.323], [-5.022, 9.208, 14.216], [-11.315, 9.396, 14.25], [-8.181, 10.066, 14.277], [-13.722, 11.203, 15.151], [-10.622, 12.367, 15.153], [-3.78, 5.131, 17.455], [-0.7, 6.597, 17.556], [-6.218, 7.184, 17.77], [-3.354, 8.746, 17.286], [-9.086, 9.05, 17.276], [-6.079, 10.415, 17.229], [-11.81, 10.846, 17.478], [-8.742, 12.368, 17.419], [-0.986, 3.335, 17.546], [-11.532, 14.285, 17.468], [-2.924, 3.441, 20.054], [0.118, 4.875, 20.054], [-5.627, 5.353, 20.054], [-2.586, 6.787, 20.054], [-8.331, 7.265, 20.054], [-5.289, 8.699, 20.054], [-11.035, 9.177, 20.054], [-7.993, 10.61, 20.054], [-13.739, 11.088, 20.054], [-10.697, 12.522, 20.054], [-3.712, 5.193, 22.646], [-0.67, 6.627, 22.646], [-6.416, 7.105, 22.646], [-3.374, 8.539, 22.646], [-9.12, 9.017, 22.646], [-6.078, 10.451, 22.646], [-11.824, 10.929, 22.646], [-8.782, 12.363, 22.646], [-1.008, 3.282, 22.646], [-11.486, 14.275, 22.646]]}, "structure_relaxed_by_DFT": {"cell_angstrom": [[3.38, 4.78, 0.0], [-13.519, 9.559, 0.0], [0.0, 0.0, 28.146]], "elements": ["Ca", "Ca", "Ca", "Ca", "Ca", "Ca", "O", "O", "O", "O", "O", "O", "Ca", "Ca", "Ca", "Ca", "Ca", "Ca", "O", "O", "O", "O", "O", "O", "Ca", "Ca", "Ca", "Ca", "Ca", "Ca", "O", "O", "O", "O", "O", "O", "Ca", "Ca", "Ca", "Ca", "Ca", "Ca", "O", "O", "O", "O", "O", "O", "Ca", "Ca", "Ca", "Ca", "Ca", "Ca", "O", "O", "O", "O", "O", "O", "Sc", "Sc", "Sc", "Sc", "Sc", "Sc", "Sc", "Sc", "Sc", "Sc", "Sc", "Sc", "Sc", "Sc", "Sc", "Sc", "Sc", "Sc", "Sc", "Sc", "Sc", "Sc", "Sc", "Sc", "Sc", "Sc", "Sc", "Sc", "Sc", "Sc", "Sc", "Sc", "Sc", "Sc", "Sc", "Sc", "Sc", "Sc", "Sc", "Sc"], "positions_angstrom": [[-8.452, 11.95, 5.5], [-5.073, 7.17, 5.5], [-8.452, 7.17, 5.5], [-1.693, 7.17, 5.5], [1.687, 2.391, 5.5], [-1.693, 2.391, 5.5], [-8.449, 9.559, 5.531], [-5.069, 4.779, 5.531], [-5.069, 9.559, 5.531], [-1.689, 4.779, 5.531], [-11.828, 9.559, 5.531], [1.691, 4.779, 5.531], [-10.138, 9.558, 7.042], [-3.379, 9.558, 7.042], [-6.759, 9.558, 7.042], [-3.379, 4.778, 7.042], [-10.138, 14.338, 7.042], [0.001, 4.778, 7.042], [-10.14, 11.95, 7.043], [-6.76, 7.17, 7.043], [-6.76, 11.95, 7.043], [-3.38, 7.17, 7.043], [-0.001, 2.39, 7.043], [-0.001, 7.17, 7.043], [-8.45, 11.949, 8.796], [-5.07, 7.17, 8.796], [-8.45, 7.17, 8.796], [-1.69, 7.17, 8.796], [1.69, 2.39, 8.796], [-1.69, 2.39, 8.796], [-8.45, 9.56, 8.796], [-5.07, 4.78, 8.796], [-5.07, 9.56, 8.796], [-1.69, 4.78, 8.796], [-11.829, 9.56, 8.796], [1.69, 4.78, 8.796], [-10.123, 9.561, 10.494], [-6.76, 4.784, 10.503], [-6.74, 9.577, 10.506], [-3.362, 4.768, 10.494], [-13.55, 9.569, 10.522], [0.006, 4.772, 10.403], [-10.162, 11.967, 10.453], [-6.776, 7.188, 10.478], [-6.742, 11.979, 10.48], [-3.366, 7.145, 10.454], [0.002, 2.342, 10.468], [0.016, 7.192, 10.45], [-8.49, 11.987, 11.977], [-5.069, 7.14, 12.045], [-8.417, 7.239, 12.207], [-1.684, 7.13, 12.081], [1.692, 2.363, 12.131], [-1.688, 2.404, 12.104], [-8.411, 9.661, 12.21], [-5.024, 4.774, 12.099], [-5.074, 9.572, 12.097], [-1.419, 4.783, 12.204], [-11.777, 9.507, 12.186], [1.461, 4.761, 12.175], [-2.949, 3.175, 15.178], [0.045, 4.772, 13.694], [-5.301, 4.769, 14.121], [-2.981, 6.783, 15.176], [-6.777, 7.235, 15.287], [-4.97, 9.402, 14.09], [-11.42, 9.323, 14.218], [-8.24, 10.027, 14.218], [-13.773, 11.144, 15.171], [-10.647, 12.251, 15.218], [-3.879, 5.114, 17.454], [-0.778, 6.569, 17.532], [-6.297, 7.169, 17.851], [-3.415, 8.783, 17.316], [-9.079, 9.031, 17.223], [-6.087, 10.407, 17.098], [-11.85, 10.781, 17.518], [-8.766, 12.336, 17.513], [-1.018, 3.304, 17.542], [-11.604, 14.252, 17.458], [-2.965, 3.416, 20.051], [0.077, 4.85, 20.051], [-5.668, 5.328, 20.051], [-2.627, 6.762, 20.051], [-8.372, 7.24, 20.051], [-5.33, 8.674, 20.051], [-11.076, 9.152, 20.051], [-8.034, 10.586, 20.051], [-13.78, 11.064, 20.051], [-10.738, 12.498, 20.051], [-3.753, 5.169, 22.644], [-0.712, 6.603, 22.644], [-6.457, 7.08, 22.644], [-3.415, 8.514, 22.644], [-9.161, 8.992, 22.644], [-6.119, 10.426, 22.644], [-11.865, 10.904, 22.644], [-8.823, 12.338, 22.644], [-1.05, 3.257, 22.644], [-11.527, 14.25, 22.644]]}, "notes_on_the_results": {"warnings": ["The first layer's atoms have moved sideways against one another by 0.6 Å in rms, so that layer has turned or rearranged under the rest of the film, and the results are for that structure. In PET-MAD this placing takes 1.65 J/m² to part, against a median of 1.71 for all 16.", "The first layer has been pulled out of shape. For 1 of its 10 Sc, the nearest atom of the film's other layers is 4.20 Å away, against 3.23 Å as it was laid. Parting the film just behind that layer wasn't calculated."]}, "run_times": ["search of a film's placings with PET-MAD (100 atoms): 98 s on 16 vCPUs (AMD EPYC).", "r²SCAN+rVV10 relaxation of a slab, 5 runs (40 to 100 atoms): 32 to 815 s each on 16 vCPUs (AMD EPYC).", "r²SCAN+rVV10 levels of a slab (100 atoms): 98 s on 16 vCPUs (AMD EPYC)."]}